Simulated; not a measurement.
{"formula": "Zn4TeSe3", "space_group": "R3m", "property": "point defect", "of": {"defect": "Te vacancy"}, "method": {"name": "r²SCAN+rVV10 supercell at one k-point, searched from several starting structures in PBEsol, corrected for its size, and set against HSE06's band edges", "program": "VASP 6.6.1, with our DFT code for the band edges and the permittivity, and pydefect 0.10.1 for the correction", "known_error": "Seven anion vacancies' levels were 0.6 eV from measured ones on average; formation energies were 0.5 eV off for Schottky and Frenkel pairs, nearly all in halides, and a like calculation of neutral oxygen vacancies was 0.8 eV off."}, "notes": ["Charges from +2 to −4 were calculated, in a supercell of 56 atoms whose images lie 10.8 Å apart. There, at one mean-value k-point, away from Γ, VASP relaxed 22 defect structures with PBEsol, and then, with r²SCAN+rVV10, the best at each charge that the defect held. A relaxation stops, often at its first step in the second functional, once it is predicted to gain under 4 meV more in the first or 8 meV in the second, and that gain is counted. One that runs out of steps may have up to 50 meV left. The size correction (after Kumagai and Oba) uses a static permittivity of 9.6 to 9.8 by axis.", "The remaining notes are on the crystal's structure and ground state.", "Without spin–orbit coupling, a narrow gap in r²SCAN+rVV10 of a compound of Sb, Te, Hg or Tl can be too wide as well as too narrow.", "With spin–orbit coupling a gap in r²SCAN+rVV10 is usually too narrow, so it needn't be nearer the real one than the gap without."], "caution": "Some of these results are doubtful; see the notes after them.", "values": {"host_band_gap_eV": 1.52, "stable_charges": [2, 0, -2], "transition_levels": [{"charges": "+2/0", "above_valence_band_eV": 0.1, "below_conduction_band_eV": 1.42}, {"charges": "0/-2", "above_valence_band_eV": 1.31, "below_conduction_band_eV": 0.21}], "formation_energy_with_fermi_level_at_valence_band_top_eV": {"+2": 1.02, "+1": 1.66, "0": 1.22, "-1": 2.69, "-2": 3.84}, "formation_energy_with_fermi_level_in_mid_gap_eV": 1.22, "growth_for_these_energies": {"favours_the_defect": "most", "chemical_potentials_from_elements_at_0_K_eV": {"Te": -1.07}, "in_equilibrium_with": ["the phases into which the crystal would decompose, in its place", "elemental Zn", "solid ZnSe from the Materials Project"]}, "opposite_growth": {"chemical_potentials_from_elements_at_0_K_eV": {"Te": 0.0}, "in_equilibrium_with": ["the phases into which the crystal would decompose, in its place", "elemental Te"], "adds_to_formation_energy_eV": 1.07}, "capture_of_a_carrier": {"charge_before": -2, "captures": "hole", "zero_phonon_line_eV": 1.15, "relaxation_energy_eV": 0.34, "mean_phonon_energy_meV": 22, "huang_rhys_factor": 15.0, "classical_barrier_to_nonradiative_capture_eV": 0.49, "emission_peak_if_radiative_eV": 0.82, "emission_width_at_300_K_eV": 0.32}}, "structure": {"cell": {"a": 4.07, "c": 39.843}, "sites": [["Zn", "3a", 0, 0, 0], ["Zn", "3a", 0, 0, 0.2418], ["Zn", "3a", 0, 0, 0.4943], ["Zn", "3a", 0, 0, 0.7469], ["Te", "3a", 0, 0, 0.3077], ["Se", "3a", 0, 0, 0.061], ["Se", "3a", 0, 0, 0.5557], ["Se", "3a", 0, 0, 0.8083]], "relaxed_in": "r²SCAN+rVV10", "starting_structure": "a calculated one from the Alexandria database"}, "ground_state": {"method": "r²SCAN+rVV10", "program": "our DFT code", "energy_above_hull_meV_per_atom": 23, "magnetic_order": "none"}, "notes_on_the_results": {"notes": ["Aligned by the mean electrostatic potential, HSE06's valence-band top lies 0.25 eV below r²SCAN+rVV10's, and its conduction-band bottom 0.27 eV above r²SCAN+rVV10's, whose gap is 1.00 eV with the supercell's settings. These values leave out spin–orbit coupling, which narrows the ground state's gap by 0.27 eV. Unless it is said below, a deep level stays put while those edges move, so its depth changes by that edge's shift.", "The level (+2/0) takes more than one electron at once (negative U), and there the charge +1 lies 0.54 eV higher. The level (0/−2) takes more than one electron at once (negative U), and there the charge −1 lies 0.16 eV higher.", "At a charge of +2, its 4 nearest Zn (at first 2.56 to 2.63 Å away) move about 0.45 Å outwards. At a charge of 0, its 4 nearest Zn (at first 2.56 to 2.63 Å away) move by up to 0.5 Å outwards and 0.7 Å inwards. At a charge of −2, one Zn atom nearby moves 1.7 Å towards the site, and then has 3 Zn at 2.39 to 2.74 Å and 2 Te at 2.91 Å.", "These energies put the crystal 23 meV per atom above its competing phases of other formulas, which is within the functional's error, so it is taken as level with them, which narrows the chemical potentials' range or fixes them.", "At a charge of −2 the defect can capture a hole from the valence-band top, which frees 1.15 eV. The atoms then move, by 3.3 amu^½ Å in mass-weighted distance, and give 0.34 eV to phonons, so the emission peaks at 0.82 eV. Of that relaxation, 0.07 eV is the correction for the cell's size, mostly for the ions' polarisation beyond it. The motion and its forces are only those within the cell. By the forces that set off that motion, the phonons' mean energy is 22 meV, and so the Huang–Rhys factor is 15. That makes the band 0.20 eV wide at half its height in the cold, and 0.32 eV at 300 K. The two states' parabolas cross 0.49 eV up, which is the classical barrier to capture without light. Any error in HSE06's gap passes into these energies. This capture is at the level (−1/−2), 1.15 eV above the valence-band top and 0.36 eV below the conduction-band bottom. That isn't among the levels above, since the state at a charge of −1 misses being stable by 0.16 eV where it comes nearest. In that state, with one unpaired electron and 46% of the atoms' spin on three Zn, one Zn atom nearby moves 1.5 Å towards the site, and then has 3 Zn at 2.68 to 2.72 Å and 2 Te at 2.83 Å. Stiff modes rule the phonons' mean energy, so the Huang–Rhys factor is a lower bound. In our tests in GaN, this method's emission peaks were 0.15 to 0.9 eV too low.", "That near the valence-band top, and at so high a charge, (+2/0) may not lie in the gap at all, given the error of the correction for the cell's size. That near the conduction-band bottom, and at so high a charge, (0/−2) may not lie in the gap at all, given the error of the correction for the cell's size.", "With the Fermi level at the valence-band top, the formation energy is 6.58 eV at a charge of −3 and 9.27 eV at −4. By these runs those charges are never stable, and in a larger cell the defect may not keep them.", "The level (+2/0) lies inside r²SCAN's own valence band, and would leave the gap if it moved with that edge to HSE06's. The level (0/−2) lies inside r²SCAN's own conduction band, and would leave the gap if it moved with that edge to HSE06's. Only the nearest neighbours are listed, so longer bonds may be left out."]}, "run_times": {"this_property": ["Our DFT code, r²SCAN single point, 2 runs (8 atoms): 8 s (64 k-points) and 9 s (256 k-points) on 4 vCPUs.", "Our DFT code, r²SCAN single point with band energies, 3 runs (8 atoms): from 7 s (64 k-points, bands at 3 k-points) to 22 s (64 k-points, bands at 48 k-points) on 4 vCPUs, summing to 36 s.", "Our DFT code, HSE06 single point (8 atoms, 100 k-points): 50 s on 16 vCPUs (AMD EPYC).", "Our DFT code, r²SCAN DFPT Γ-point phonons, permittivity and Born charges with their ground state (8 atoms, 128 k-points, 432-point k-mesh for the density and further k-points of its own for the field's response): 63 s on 16 vCPUs (AMD EPYC).", "pydefect, finite-size charge corrections, 26 runs: 2 to 3 s each on 4 vCPUs (AMD EPYC), summing to 62 s.", "Its runs, timed or not, include those on the perfect crystal, and any on an element, but not those behind its hull of competing phases."]}}